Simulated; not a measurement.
{"formula": "CaTaIr2", "space_group": "P4/mmm", "property": "plasma frequency and Fermi velocity", "method": {"name": "r²SCAN", "program": "The DFT code and BoltzTraP2 26.3.1", "known_error": "In our tests on 28 metals, its plasma frequencies missed the measured ones by 13% in the median and were mostly too high, most of all in the magnets Fe and FeSn, at 1.7 and 2.6 times the measured."}, "notes": ["BoltzTraP2 interpolated the bands from 252 irreducible k-points. The sums over the Fermi surface are at 300 K, without spin–orbit coupling. The plasma frequency is Drude's, unscreened. All electrons are taken to have one mean free path λ, which isn't calculated. Correlations that make electrons heavier are left out."], "structure": {"cell": {"a": 3.131, "c": 7.473}, "sites": [["Ca", "1a", 0, 0, 0], ["Ta", "1b", 0, 0, 0.5], ["Ir", "2h", 0.5, 0.5, 0.2977]], "relaxed_in": "r²SCAN", "starting_structure": "a calculated one from the Alexandria database"}, "values": {"plasma_frequency_eV": 3.88, "rms_fermi_velocity_1e5_m_per_s": 4.58, "resistivity_times_mean_free_path_1e-16_ohm_m2": 16.3, "lowest_plasma_frequency_eV": 3.58, "highest_plasma_frequency_eV": 4.41, "resistivity_times_mean_free_path_along_best_axis_1e-16_ohm_m2": 11.3, "resistivity_times_mean_free_path_along_worst_axis_1e-16_ohm_m2": 20.8}, "ground_state": {"method": "r²SCAN", "program": "dft", "energy_above_hull_meV_per_atom": 71, "magnetic_order": "none"}, "notes_on_the_results": {"notes": ["The plasma frequency is 3.58 eV in the ab plane and 4.41 along c, with a root mean square of 3.88. On their own k-mesh, these sums have 0.50 states per eV and atom at the Fermi level.", "The resistivity times λ is 20.8 × 10⁻¹⁶ Ω m² in the ab plane and 11.3 along c, with a harmonic mean of 16.3."]}, "run_times": {"this_property": ["r²SCAN single point with band energies, 3 runs (4 atoms, 588 k-points): from 13 s (bands at 105 k-points) to 18 s (bands at 252 k-points) on 4 vCPUs (Intel Xeon), summing to 46 s.", "BoltzTraP2, band interpolation and Boltzmann transport, 2 runs (4 atoms, 4 bands): 9 s (105 irreducible k-points) and 10 s (252 irreducible k-points) on 4 vCPUs (Intel Xeon).", "Together these used 4.3 vCPU-minutes."]}}